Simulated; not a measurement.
{"formula": "Ag2TeSe3", "space_group": "Cc", "property": "band gap", "method": {"name": "HSE06, without phonons or spin–orbit coupling, but for the values that name the coupling", "program": "dft", "known_error": "In our tests on 80 compounds of Cu or Ag, HSE06 missed the measured gap by 0.35 eV on average, and was usually too narrow."}, "notes": ["HSE06's band edges were sought on its k-mesh, at points where the ground state's bands lie at or near their edges, and where its own levels pointed to a narrower gap. So a place that symmetry doesn't fix is usually taken from those bands, and is only rough.", "The change that spin–orbit coupling makes to the gap is from HSE06 made self-consistent with it.", "Coordinates of k are in the reciprocal axes of the conventional cell.", "The remaining notes are on the crystal's structure and ground state.", "r²SCAN+rVV10 puts Cu's and Ag's filled d levels too high, so such a compound's gap is typically 0.6 to 1.1 eV too narrow, and can close."], "caution": "Some of these results are doubtful; see the notes after them.", "structure": {"cell": {"a": 6.919, "b": 12.022, "c": 7.983, "beta": 124.62}, "sites": [["Ag", "4a", 0, 0.003, 0], ["Ag", "4a", -0.0092, 0.3349, 0.5084], ["Te", "4a", 0.0079, 0.33, 0.014], ["Se", "4a", 0.4813, 0.3443, 0.2291], ["Se", "4a", 0.4883, -0.0056, 0.2264], ["Se", "4a", 0.4897, 0.3229, 0.7483]], "relaxed_in": "r²SCAN+rVV10", "starting_structure": "a calculated one from the Alexandria database"}, "values": {"band_gap_eV": 0.18, "gap_type": "indirect, but nearly direct", "valence_top_at": "near k = (0, 0.9, 0)", "conduction_bottom_at": "near k = (0.24, 0, −0.65)", "least_direct_gap_eV": 0.2, "least_direct_gap_at": "near k = (0, 0.91, 0)", "band_gap_with_spin_orbit_eV": 0.06, "gap_type_with_spin_orbit": "direct, or nearly so", "least_direct_gap_with_spin_orbit_eV": 0.06}, "ground_state": {"method": "r²SCAN+rVV10", "program": "dft", "energy_above_hull_meV_per_atom": 4, "band_gap_eV": 0.0, "band_gap_with_spin_orbit_eV": 0.0, "magnetic_order": "none"}, "notes_on_the_results": {"notes": ["In so narrow a gap the coupling may have inverted the bands, which this calculation doesn't check.", "The remaining notes are on the crystal's structure and ground state.", "The crystal's relaxation moved far from the starting structure."]}, "run_times": {"this_property": ["HSE06 single point with band energies, 13 runs (12 atoms): from 70 s (3×3×3 k-mesh, bands at 16 k-points) to 1.9 min (4×4×4 k-mesh, bands at 17 k-points) on 16 vCPUs (AMD EPYC), summing to 21 min.", "HSE06 single point, 3 runs (12 atoms): from 63 s (3×3×3 k-mesh) to 3.1 min (4×4×4 k-mesh) on 16 vCPUs (AMD EPYC), summing to 5.6 min.", "HSE06+SOC single point with band energies, 5 runs (12 atoms, 36 k-points): from 5.9 min (bands at 2 k-points) to 13 min (bands at 15 k-points) on 32 vCPUs (AMD EPYC), summing to 53 min.", "Together these used 35 vCPU-hours."]}}